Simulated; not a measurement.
{"formula": "AgICl2", "space_group": "C2/m", "property": "effective masses", "method": {"name": "r²SCAN+rVV10 without spin–orbit coupling or phonons, as the bare bands' conductivity masses, averaged over each edge's carriers at 300 K", "program": "The DFT code and BoltzTraP2 26.3.1"}, "notes": ["A carrier's mass is the harmonic mean over directions.", "The distance to the next band is the least at one k-point, among the states within 0.1 eV of the edge.", "Spin–orbit coupling on its heavy atoms can change the masses markedly.", "Coordinates of k are in the reciprocal axes of the conventional cell."], "caution": "Some of these results are doubtful; see the notes after them.", "values": {"electron_mass_mₑ": 0.55, "electron_masses_by_direction_mₑ": {"at 20° from the normal to the ab plane": 0.25, "along b": 0.96, "at 20° from a": 3.2}, "electron_density_of_states_mass_mₑ": 1.2, "effective_density_of_conduction_states_at_300_K_per_cm3": 3.5e+19, "conduction_bottom_at": "near k = (0.2, 0, 0.42)", "distance_to_the_next_conduction_band_eV": 3.23, "hole_mass_mₑ": 1.1, "hole_masses_by_direction_mₑ": {"along b": 0.5, "at 10° from the normal to the ab plane": 2.2, "at 10° from a": 5.8}, "hole_density_of_states_mass_mₑ": 1.8, "effective_density_of_valence_states_at_300_K_per_cm3": 6.1e+19, "valence_top_at": "zone-boundary point k = (0, 0, 0.5)", "distance_to_the_next_valence_band_eV": 0.36}, "structure": {"cell": {"a": 7.103, "b": 4.081, "c": 7.485, "beta": 92.1}, "sites": [["Ag", "2a", 0, 0, 0], ["I", "2d", 0, 0.5, 0.5], ["Cl", "4i", 0.3402, 0, 0.1839]], "relaxed_in": "r²SCAN+rVV10", "starting_structure": "a calculated one from the Alexandria database"}, "ground_state": {"method": "r²SCAN+rVV10", "program": "dft", "energy_above_hull_meV_per_atom": 31, "magnetic_order": "none"}, "notes_on_the_results": {"notes": ["The gap of these bands, 0.90 eV, is well under HSE06's with spin–orbit coupling, 1.67, so a light band's mass is probably too light.", "The remaining notes are on the crystal's structure and ground state.", "At its size, the gap in r²SCAN+rVV10 is typically 20 to 40% too narrow, by our tests, and can be under half the real one."], "on_the_method": {"known_error": "These bands' gap is far from HSE06's, which our tests don't cover, and a light band's mass can then be off by a factor of two or more."}}, "run_times": {"this_property": ["r²SCAN+rVV10 single point with band energies, 4 runs (4 atoms, 243 k-points): from 11 s (bands at 1 k-point) to 21 s (bands at 277 k-points) on 4 vCPUs (Intel Xeon), summing to 68 s.", "r²SCAN+rVV10 single point with band energies, 2 runs (4 atoms, 243 k-points, bands at 320 k-points): 5 s each on 16 vCPUs (AMD EPYC).", "BoltzTraP2, band interpolation and Boltzmann transport (4 atoms, 3 bands, 656 irreducible k-points): 9 s on 4 vCPUs (AMD EPYC).", "Together these used 7.8 vCPU-minutes."]}}